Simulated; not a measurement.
{"material": "amorphous SiO₂/largely crystalline HfO₂ with an oxide layer of 50% Dy and 50% Pr", "family": "dipole layers between amorphous silica and largely crystalline hafnia", "design": {"dopant": "Pr", "codopant": "Dy", "share": 50}, "added_cations_1e14_per_cm2": {"Dy": 3.63, "Pr": 3.63}, "method": "Learned potentials made this structure. NEP89 quenched the two films, and PET-MAD relaxed them, and then, with every mass set to 25 u, melted the middle of the stack at 5000 K, held it at 3200 K for 4.5 ps, cooled it to 1400 K in 9 ps and then to 100 K, and relaxed it. r²SCAN in our DFT code at 500 eV (PAW, Γ point, dipole correction) then relaxed it for up to 12 steps, towards 0.12 eV/Å. Atoms tagged 0 stayed where the potentials put them, and those tagged 2 moved as one body. The undoped stacks' and crystalline oxides' values were calculated beforehand in our DFT code, with the same PAW files. A threshold shift is the vacuum step of a blank, which is the same stack with a layer of HfO₂, less this stack's. The learned potential is poor for open 4f shells, so it melted Y in place of Dy, and only the DFT relaxation tells the two apart. There Dy is trivalent, with its 4f electrons held in the core, so their levels are left out of the gap. The learned potential is poor for open 4f shells, so it melted La in place of Pr, and only the DFT relaxation tells the two apart. There Pr is trivalent, with its 4f electrons held in the core, so their levels are left out of the gap.", "check_against_measurements": "This method missed its check: for six elements, differences between mean shifts were 0.32 V off, where 0.25 was allowed and predicting no change gives 0.44. That supports a large change's direction, and not its size. The other quantities are unchecked. Measured with Dy alone, in other stacks: about −0.25 V from a 1 nm cap, of which an unknown share reached the interface (Van Elshocht et al., Journal of Vacuum Science and Technology B 27, 209, 2009). No measured shift was compared for Pr.", "limits": "There is no silicon channel, gate metal or fixed charge, and the layer was put at the interface by hand. The potentials have no explicit long-range electrostatics. PET-MAD's energies favour large dipoles more than r²SCAN's do, so it probably exaggerates differences between layers. The slab's free faces can set its gap. The melt's height is fixed by an assumed volume for each oxide, which the added thickness mostly repeats.", "note": "This is one small glass. Its step scatters from glass to glass by 0.6 to 1.2 V, depending on the layer, so only the mean of many is a prediction. A state's shares are as our DFT code divides it among the atoms, and another division would give other shares.", "caution": "Some of these results are doubtful; see the notes after them.", "zero_of_the_shifts": "The blank only adds HfO₂ to HfO₂, which should shift nothing, yet its vacuum step lies 0.26 ± 0.05 V from that of the stack with no layer, for an unknown cause. So the zero of these shifts is unsure by about that much, and those from the blank were mostly more negative than the measured ones.", "threshold_shift_of_all_cells_V": {"mean": -0.549, "standard_error": 0.068, "cells": 128, "mean_from_the_stack_with_no_layer": -0.284}, "r2SCAN": {"vacuum_step_hafnia_less_silica_eV": -1.657, "slab_gap_eV": 3.859, "highest_filled_state_shares": {"Si": 0.03, "O": 0.96, "Hf": 0.0, "Pr": 0.0, "Dy": 0.01}, "lowest_empty_state_shares": {"Si": 0.0, "O": 0.39, "Hf": 0.61, "Pr": 0.0, "Dy": 0.0}, "threshold_shift_V": -0.122, "largest_force_left_eV_per_angstrom": 0.769, "dopants": {"Dy": {"effective_coordination_number": 4.77, "oxygen_bond_angstrom": 2.242, "share_of_its_oxygens_on_Si": 0.53, "share_of_its_oxygens_on_Hf": 0.41}, "Pr": {"effective_coordination_number": 5.44, "oxygen_bond_angstrom": 2.4, "share_of_its_oxygens_on_Si": 0.48, "share_of_its_oxygens_on_Hf": 0.52}}, "Si_O_Si_bridges": 42, "oxygens_on_one_Si": 12, "O_O_bonds": 0}, "structure_from_the_learned_potentials": {"cell_angstrom": [10.5, 10.5, 29.0], "elements": "Si O O Si O O O O O O O O O O Si O O O O Si O Si O Si O O O Si O O Si O Si Si O O O O O Si O O Si Si Si Si Si O O O O O O Si Si O O O Si Si Si Si O O O O O O Si Si O O O O O Hf O O Hf Hf O O O Hf Hf O Hf O Hf O O Hf O O O O O O O O O O Hf Hf O Hf O Hf Hf Hf O O Hf O O O O O O O O Hf O O O O O O Hf O O Hf O Hf Hf O Hf O Hf Hf Hf O O O Pr O Pr O Dy Dy Dy O O O O Pr O O O Pr O O Dy O", "tags": "01100000110010110111111101010010011001101110101111100110110000110000011012222112121222122211122222122121112111112111221112112121122211112221212211111111111111111111", "positions_angstrom": [[5.218, 5.362, 7.918], [1.085, 5.76, 11.409], [8.47, 3.548, 9.359], [4.324, 3.213, 6.029], [1.137, 1.319, 5.844], [6.629, 0.207, 6.047], [0.399, 10.289, 7.999], [4.559, 6.758, 7.359], [2.661, 3.765, 10.16], [1.441, 8.627, 13.25], [2.836, 3.386, 5.387], [2.194, 7.564, 6.575], [0.755, 8.039, 9.898], [7.838, 1.337, 8.164], [1.436, 3.056, 9.309], [9.322, 6.073, 9.996], [4.456, 1.588, 6.158], [8.958, 9.21, 9.502], [7.738, 9.359, 11.914], [0.646, 1.422, 11.863], [5.449, 5.59, 9.498], [4.736, 9.638, 9.374], [5.458, 7.526, 16.774], [6.117, 3.047, 11.876], [0.028, 6.51, 5.426], [10.408, 2.454, 12.854], [10.154, 7.907, 7.58], [0.017, 6.849, 10.791], [5.563, 3.87, 5.153], [4.366, 4.037, 7.451], [3.291, 2.336, 12.932], [4.326, 9.26, 6.206], [7.028, 4.199, 5.854], [9.451, 4.777, 9.01], [9.846, 7.646, 12.019], [3.38, 8.829, 8.571], [7.637, 2.713, 6.063], [6.322, 9.222, 9.722], [7.36, 2.951, 12.86], [1.472, 2.885, 6.123], [3.543, 6.034, 11.269], [8.063, 0.912, 10.536], [7.723, 9.799, 10.395], [0.607, 7.782, 6.256], [2.427, 4.846, 11.354], [0.201, 0.11, 6.377], [10.43, 8.979, 12.822], [5.674, 7.229, 11.771], [0.005, 10.408, 12.008], [2.25, 1.297, 12.271], [5.315, 9.097, 14.346], [1.792, 2.91, 7.715], [9.182, 0.542, 6.066], [5.189, 5.877, 11.073], [7.669, 2.137, 9.569], [9.522, 5.233, 7.476], [5.631, 4.607, 11.93], [0.8, 1.862, 10.238], [10.381, 8.952, 8.812], [7.81, 1.194, 6.562], [5.103, 0.162, 6.599], [3.623, 8.076, 7.145], [0.415, 4.274, 9.333], [6.299, 2.666, 10.284], [5.194, 0.178, 8.207], [0.514, 9.245, 5.542], [6.644, 5.122, 7.15], [0.252, 3.848, 5.65], [9.777, 5.136, 5.889], [4.6, 8.117, 15.494], [2.68, 3.927, 12.714], [8.309, 4.967, 5.167], [9.048, 9.536, 18.39], [5.538, 8.486, 22.023], [5.539, 5.767, 21.838], [2.041, 7.021, 23.42], [2.04, 5.768, 21.838], [2.051, 9.991, 18.253], [9.011, 5.472, 19.683], [5.536, 1.766, 23.412], [7.207, 9.821, 20.123], [3.786, 0.473, 23.776], [3.817, 9.937, 20.11], [7.287, 9.604, 22.308], [0.288, 4.359, 22.326], [2.035, 3.241, 22.03], [3.829, 8.82, 18.329], [7.284, 2.913, 23.846], [9.035, 1.766, 23.414], [9.038, 3.244, 22.033], [0.144, 8.375, 16.638], [3.846, 3.503, 18.218], [0.302, 1.802, 19.718], [7.287, 8.168, 23.842], [2.031, 0.518, 21.825], [9.042, 5.772, 21.844], [9.034, 0.519, 21.825], [2.04, 8.488, 22.022], [0.298, 4.464, 20.205], [0.285, 2.913, 23.847], [5.536, 0.515, 21.824], [5.733, 4.702, 18.069], [3.788, 4.356, 22.318], [2.15, 0.898, 19.698], [7.325, 1.849, 19.54], [5.756, 5.838, 19.685], [3.789, 8.169, 23.841], [1.817, 5.748, 19.644], [7.417, 2.72, 17.51], [0.283, 3.033, 18.027], [5.243, 7.703, 19.303], [5.538, 10.063, 18.035], [5.538, 7.02, 23.421], [7.232, 1.184, 16.117], [3.636, 9.197, 16.256], [3.775, 4.898, 19.918], [7.284, 0.471, 23.781], [3.791, 5.724, 23.793], [7.823, 8.626, 16.37], [7.389, 3.858, 15.882], [0.159, 2.861, 16.017], [3.789, 9.604, 22.305], [7.277, 4.619, 20.302], [1.759, 4.655, 17.971], [7.289, 5.725, 23.799], [4.112, 6.811, 14.687], [9.039, 8.491, 22.03], [0.304, 9.821, 20.221], [9.036, 0.606, 19.691], [5.538, 3.24, 22.027], [0.296, 5.725, 23.802], [2.034, 1.766, 23.413], [3.901, 2.04, 19.911], [5.573, 0.846, 19.684], [7.072, 8.601, 18.227], [0.007, 6.867, 19.406], [0.29, 9.606, 22.306], [0.283, 0.471, 23.782], [9.041, 7.023, 23.427], [0.535, 8.609, 18.534], [7.287, 4.358, 22.324], [2.393, 7.455, 18.749], [3.786, 2.914, 23.842], [0.293, 8.169, 23.84], [1.894, 4.16, 15.189], [7.485, 6.324, 14.586], [3.492, 8.465, 12.401], [4.8, 2.193, 12.381], [5.785, 5.394, 15.856], [8.967, 3.616, 14.2], [7.045, 8.04, 13.308], [9.187, 1.606, 17.819], [3.946, 4.115, 16.303], [5.361, 2.127, 17.79], [10.378, 5.278, 14.647], [9.233, 10.397, 16.041], [3.315, 2.133, 14.526], [9.379, 8.916, 14.093], [2.25, 2.177, 17.995], [4.987, 0.844, 15.77], [9.034, 4.187, 18.155], [7.627, 6.794, 18.936], [9.396, 7.026, 15.423], [4.053, 9.882, 10.796]]}, "structure_after_r2SCAN": {"cell_angstrom": [10.5, 10.5, 29.0], "elements": "Si O O Si O O O O O O O O O O Si O O O O Si O Si O Si O O O Si O O Si O Si Si O O O O O Si O O Si Si Si Si Si O O O O O O Si Si O O O Si Si Si Si O O O O O O Si Si O O O O O Hf O O Hf Hf O O O Hf Hf O Hf O Hf O O Hf O O O O O O O O O O Hf Hf O Hf O Hf Hf Hf O O Hf O O O O O O O O Hf O O O O O O Hf O O Hf O Hf Hf O Hf O Hf Hf Hf O O O Pr O Pr O Dy Dy Dy O O O O Pr O O O Pr O O Dy O", "tags": "01100000110010110111111101010010011001101110101111100110110000110000011012222112121222122211122222122121112111112111221112112121122211112221212211111111111111111111", "positions_angstrom": [[5.218, 5.362, 7.918], [1.164, 5.786, 11.412], [8.596, 3.503, 9.404], [4.324, 3.213, 6.029], [1.137, 1.319, 5.844], [6.629, 0.207, 6.047], [0.399, 10.289, 7.999], [4.559, 6.758, 7.359], [2.7, 3.77, 10.106], [1.461, 8.81, 13.179], [2.836, 3.386, 5.387], [2.194, 7.564, 6.575], [0.741, 8.039, 9.923], [7.838, 1.337, 8.164], [1.441, 3.157, 9.258], [9.325, 6.06, 10.063], [4.456, 1.588, 6.158], [8.952, 9.204, 9.475], [7.703, 9.24, 11.83], [0.688, 1.488, 11.667], [5.522, 5.583, 9.487], [4.748, 9.626, 9.347], [5.46, 7.402, 16.136], [6.145, 3.03, 11.728], [0.028, 6.51, 5.426], [10.55, 2.442, 12.79], [10.154, 7.907, 7.58], [0.041, 6.835, 10.824], [5.563, 3.87, 5.153], [4.366, 4.037, 7.451], [3.335, 2.26, 12.716], [4.326, 9.26, 6.206], [7.028, 4.199, 5.854], [9.486, 4.793, 9.02], [9.971, 7.641, 12.126], [3.38, 8.829, 8.571], [7.637, 2.713, 6.063], [6.314, 9.118, 9.616], [7.458, 2.862, 12.583], [1.472, 2.885, 6.123], [3.603, 6.008, 11.159], [7.924, 0.863, 10.518], [7.672, 9.734, 10.337], [0.607, 7.782, 6.256], [2.485, 4.84, 11.306], [0.201, 0.11, 6.377], [10.511, 9.192, 12.621], [5.695, 7.204, 11.799], [0.078, 10.463, 11.622], [2.314, 1.327, 11.914], [4.896, 9.084, 14.002], [1.792, 2.91, 7.715], [9.182, 0.542, 6.066], [5.266, 5.87, 11.061], [7.688, 2.132, 9.552], [9.522, 5.233, 7.476], [5.639, 4.576, 11.932], [0.689, 1.998, 10.092], [10.381, 8.952, 8.812], [7.81, 1.194, 6.562], [5.103, 0.162, 6.599], [3.623, 8.076, 7.145], [0.518, 4.45, 9.268], [6.289, 2.743, 10.122], [5.194, 0.178, 8.207], [0.514, 9.245, 5.542], [6.644, 5.122, 7.15], [0.252, 3.848, 5.65], [9.777, 5.136, 5.889], [4.309, 7.977, 15.119], [2.771, 3.88, 12.624], [8.309, 4.967, 5.167], [8.678, 9.518, 17.923], [5.2, 8.521, 21.586], [5.201, 5.802, 21.402], [1.703, 7.057, 22.984], [1.702, 5.803, 21.402], [1.646, 10.034, 17.837], [8.664, 5.553, 19.242], [5.198, 1.801, 22.975], [6.868, 9.863, 19.698], [3.448, 0.508, 23.34], [3.468, 9.983, 19.717], [6.949, 9.639, 21.872], [-0.05, 4.394, 21.89], [1.697, 3.276, 21.593], [3.406, 8.847, 18.012], [6.946, 2.949, 23.41], [8.697, 1.801, 22.978], [8.7, 3.28, 21.597], [-0.244, 8.236, 16.274], [3.592, 3.488, 17.791], [0.0, 1.823, 19.361], [6.949, 8.203, 23.406], [1.693, 0.553, 21.389], [8.704, 5.808, 21.408], [8.696, 0.554, 21.389], [1.702, 8.523, 21.586], [-0.049, 4.469, 19.752], [-0.052, 2.948, 23.411], [5.198, 0.55, 21.388], [5.521, 4.64, 17.638], [3.45, 4.391, 21.882], [1.829, 0.951, 19.269], [6.97, 1.893, 19.183], [5.439, 5.838, 19.212], [3.451, 8.205, 23.405], [1.48, 5.738, 19.192], [7.091, 2.804, 17.143], [-0.082, 3.082, 17.739], [4.852, 7.647, 18.702], [5.207, 10.026, 17.592], [5.201, 7.055, 22.985], [7.033, 1.311, 15.726], [3.331, 8.924, 15.979], [3.472, 4.914, 19.44], [6.946, 0.507, 23.345], [3.453, 5.76, 23.357], [7.343, 9.033, 15.674], [7.164, 3.896, 15.487], [-0.295, 2.733, 15.722], [3.451, 9.64, 21.868], [6.959, 4.672, 19.878], [1.38, 4.684, 17.513], [6.951, 5.76, 23.362], [3.877, 6.715, 14.236], [8.701, 8.526, 21.594], [-0.103, 9.827, 19.794], [8.666, 0.581, 19.289], [5.2, 3.276, 21.59], [-0.042, 5.761, 23.365], [1.696, 1.801, 22.977], [3.589, 2.058, 19.478], [5.276, 0.849, 19.254], [6.755, 8.599, 17.559], [-0.307, 6.901, 19.103], [-0.048, 9.642, 21.87], [-0.055, 0.507, 23.345], [8.703, 7.058, 22.99], [0.156, 8.588, 18.132], [6.95, 4.394, 21.887], [2.007, 7.479, 18.368], [3.448, 2.949, 23.406], [-0.045, 8.204, 23.404], [1.662, 3.733, 14.907], [7.728, 6.335, 14.23], [3.419, 8.304, 12.144], [4.878, 2.136, 12.277], [5.572, 5.329, 15.356], [8.866, 3.669, 14.016], [6.936, 8.228, 13.44], [8.84, 1.657, 17.553], [3.713, 4.166, 15.917], [5.056, 2.088, 17.368], [10.511, 5.15, 14.208], [9.05, 10.567, 15.727], [3.233, 1.909, 14.282], [9.439, 9.334, 13.813], [1.919, 2.238, 17.558], [4.895, 0.643, 15.406], [8.696, 4.238, 17.755], [7.298, 6.842, 18.446], [9.758, 7.078, 14.475], [4.123, 9.917, 10.771]]}, "notes_on_the_results": {"known_limit": "Where our DFT code holds a lanthanide's 4f shell in the core, it uses pslibrary's PAW files with an added f projector. That projector was set by agreement with VASP, so a repeat in VASP isn't wholly independent. "}, "run_times": ["melt and quench of 2 cells with the learned potential PET-MAD, 64 runs (164 atoms): 3,172 to 6,674 s each on 4 vCPUs (AMD EPYC, Intel Xeon).", "r²SCAN relaxation in our DFT code, 128 runs (164 atoms): 151 to 1,107 s each on 16 vCPUs (AMD EPYC, Intel Xeon).", "HSE06 single point in our DFT code, 4 runs (164 atoms): 592 to 872 s each on 16 vCPUs (AMD EPYC, Intel Xeon)."]}